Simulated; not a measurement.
{"formula": "In3SnO6", "space_group": "R-3", "property": "phonon spectrum", "method": {"name": "harmonic phonons by finite displacements in r²SCAN", "program": "The DFT code for the forces and phonopy 4.13 for the interpolation, with our own scripts for the force constants and sums", "known_error": "In our tests on crystals that r²SCAN makes metals without moments, the entropy at 298 K was typically 2% from the measured one and at worst 13% too low (13 crystals), the highest optical frequency at Γ, without any longitudinal shift, typically 4% and at worst 14% (14), and the zone's boundary wasn't tested."}, "notes": ["The force constants are from frozen waves at 4 distinct wavevectors, on a superlattice that is at least 12 Å across.", "The electrons are smeared by 0.15 eV, which weakens any anomaly that comes from the Fermi surface.", "The sums over the modes are given whether or not the crystal survives to each temperature, and leave out anharmonicity, thermal expansion and the electrons' part.", "The k-points can move a metal's low modes far: in our tests a denser mesh raised one by half in one metal, and made a large imaginary one real in another.", "An instability that the Fermi surface causes between the calculated wavevectors could be missed, as could a weak one to a uniform strain.", "The Debye temperature is that of a Debye spectrum with the same mean frequency, and can lie far from the usual one, which rests on the sound waves.", "The dispersion's lines are in the reciprocal axes of the conventional cell, and run from Γ up to the wave that doubles the primitive cell. A point with * is interpolated, which is least sure for the lowest branches, and can make a real mode imaginary.", "Wavevectors q are in the reciprocal axes of the conventional cell.", "The values leave out spin–orbit coupling."], "caution": "Some of these results are doubtful; see the notes after them.", "structure": {"cell": {"a": 9.21, "c": 11.027}, "sites": [["In", "18f", 0.0396, 0.2645, 0.2116], ["Sn", "3a", 0, 0, 0], ["Sn", "3b", 0, 0, 0.5], ["O", "18f", 0.0256, 0.1854, 0.8778], ["O", "18f", 0.0274, 0.2102, 0.404]], "relaxed_in": "r²SCAN", "starting_structure": "a calculated one from the Alexandria database"}, "values": {"has_imaginary_modes": false, "highest_frequency_cm-1": 587, "optical_frequencies_at_gamma_cm-1": [89, 89, 91, 117, 117, 120, 122, 122, 130, 139, 157, 157, 166, 191, 191, 194, 203, 203, 209, 209, 231, 235, 247, 247, 263, 277, 277, 281, 281, 288, 300, 311, 311, 323, 323, 329, 349, 349, 351, 367, 367, 382, 386, 404, 404, 441, 488, 488, 497, 497, 511, 511, 515, 515, 551, 559, 583], "frequencies_at_zone_boundary_cm-1": {"q = (1/2, 0, 1/2)": [61, 66, 68, 72, 108, 108, 110, 117, 121, 122, 126, 127, 132, 138, 143, 151, 175, 177, 193, 201, 201, 217, 222, 226, 237, 250, 258, 264, 270, 273, 280, 281, 293, 306, 308, 309, 326, 327, 336, 339, 344, 349, 371, 377, 378, 392, 395, 406, 452, 463, 487, 489, 498, 512, 512, 517, 540, 550, 572, 575], "q = (0, 1/2, 1)": [75, 77, 86, 89, 94, 96, 107, 107, 110, 120, 124, 137, 142, 148, 150, 173, 175, 178, 181, 186, 194, 201, 232, 236, 237, 245, 258, 264, 272, 273, 280, 282, 291, 296, 307, 315, 323, 333, 336, 341, 347, 367, 375, 377, 384, 389, 399, 406, 457, 468, 469, 484, 499, 506, 529, 534, 546, 550, 572, 581], "q = (0, 0, 3/2)": [85, 85, 86, 90, 90, 97, 109, 109, 119, 124, 125, 125, 143, 143, 150, 150, 157, 197, 197, 199, 209, 214, 217, 217, 237, 244, 263, 263, 267, 267, 297, 297, 300, 300, 301, 309, 330, 332, 332, 332, 332, 361, 379, 388, 388, 391, 400, 400, 458, 458, 477, 477, 494, 534, 534, 535, 550, 550, 567, 587]}, "dispersion_cm-1": {"(ζ, 0, 0)": {"ζ = 0": [0, 0, 0, 89, 89, 91, 117, 117, 120, 122, 122, 130, 139, 157, 157, 166, 191, 191, 194, 203, 203, 209, 209, 231, 235, 247, 247, 263, 277, 277, 281, 281, 288, 300, 311, 311, 323, 323, 329, 349, 349, 351, 367, 367, 382, 386, 404, 404, 441, 488, 488, 497, 497, 511, 511, 515, 515, 551, 559, 583], "ζ = 3/4*": [75, 75, 78, 90, 100, 105, 106, 111, 116, 120, 127, 132, 139, 145, 151, 158, 164, 173, 188, 195, 199, 216, 223, 229, 238, 249, 259, 265, 267, 269, 285, 291, 296, 299, 310, 312, 324, 329, 332, 340, 344, 363, 371, 379, 384, 389, 401, 405, 456, 468, 476, 482, 486, 525, 526, 536, 540, 551, 569, 582], "ζ = 3/2": [75, 77, 86, 89, 94, 96, 107, 107, 110, 120, 124, 137, 142, 148, 150, 173, 175, 178, 181, 186, 194, 201, 232, 236, 237, 245, 258, 264, 272, 273, 280, 282, 291, 296, 307, 315, 323, 333, 336, 341, 347, 367, 375, 377, 384, 389, 399, 406, 457, 468, 469, 484, 499, 506, 529, 534, 546, 550, 572, 581]}, "(ζ, ζ, 0)": {"ζ = 0": [0, 0, 0, 89, 89, 91, 117, 117, 120, 122, 122, 130, 139, 157, 157, 166, 191, 191, 194, 203, 203, 209, 209, 231, 235, 247, 247, 263, 277, 277, 281, 281, 288, 300, 311, 311, 323, 323, 329, 349, 349, 351, 367, 367, 382, 386, 404, 404, 441, 488, 488, 497, 497, 511, 511, 515, 515, 551, 559, 583], "ζ = 1/3*": [62, 68, 83, 89, 95, 103, 104, 111, 116, 124, 126, 129, 132, 145, 148, 163, 176, 180, 189, 194, 202, 206, 226, 231, 239, 250, 258, 264, 269, 273, 278, 285, 290, 299, 308, 315, 321, 332, 336, 340, 347, 359, 374, 377, 381, 394, 396, 405, 451, 472, 475, 487, 499, 506, 526, 528, 536, 553, 575, 577], "ζ = 1/2": [75, 77, 86, 89, 94, 96, 107, 107, 110, 120, 124, 137, 142, 148, 150, 173, 175, 178, 181, 186, 194, 201, 232, 236, 237, 245, 258, 264, 272, 273, 280, 282, 291, 296, 307, 315, 323, 333, 336, 341, 347, 367, 375, 377, 384, 389, 399, 406, 457, 468, 469, 484, 499, 506, 529, 534, 546, 550, 572, 581]}, "(0, 0, ζ)": {"ζ = 0": [0, 0, 0, 89, 89, 91, 117, 117, 120, 122, 122, 130, 139, 157, 157, 166, 191, 191, 194, 203, 203, 209, 209, 231, 235, 247, 247, 263, 277, 277, 281, 281, 288, 300, 311, 311, 323, 323, 329, 349, 349, 351, 367, 367, 382, 386, 404, 404, 441, 488, 488, 497, 497, 511, 511, 515, 515, 551, 559, 583], "ζ = 3/4*": [59, 59, 86, 103, 103, 103, 109, 109, 117, 126, 127, 127, 134, 138, 138, 174, 175, 175, 184, 184, 197, 220, 220, 225, 239, 254, 260, 260, 268, 268, 288, 288, 298, 302, 308, 308, 324, 324, 339, 342, 342, 354, 375, 375, 375, 390, 404, 404, 463, 467, 467, 484, 484, 524, 524, 536, 536, 548, 563, 582], "ζ = 3/2": [85, 85, 86, 90, 90, 97, 109, 109, 119, 124, 125, 125, 143, 143, 150, 150, 157, 197, 197, 199, 209, 214, 217, 217, 237, 244, 263, 263, 267, 267, 297, 297, 300, 300, 301, 309, 330, 332, 332, 332, 332, 361, 379, 388, 388, 391, 400, 400, 458, 458, 477, 477, 494, 534, 534, 535, 550, 550, 567, 587]}}, "density_of_states": {"bin_width_cm-1": 40, "percent_of_modes": [0, 4, 11, 10, 8, 8, 10, 9, 9, 8, 2, 4, 6, 6, 3]}, "mean_frequency_cm-1": 288, "mean_frequency_by_element_cm-1": {"In": 153, "Sn": 194, "O": 370}, "debye_temperature_of_the_mean_frequency_K": 552, "widest_gap_cm-1": 35, "branch_groups": [{"branches": 48, "range_cm-1": [0, 406], "kinetic_energy_percent": {"O": 51, "In": 37, "Sn": 12}}, {"branches": 12, "range_cm-1": [441, 587], "kinetic_energy_percent": {"O": 97}}], "zero_point_energy_meV_per_atom": 53.5, "vibrational_free_energy_meV_per_atom": {"50 K": 53, "100 K": 51, "200 K": 40, "298 K": 21, "600 K": -78, "1000 K": -267}, "vibrational_entropy_J_per_K_mol_atoms": {"50 K": 1.6, "100 K": 5.9, "200 K": 15.3, "298 K": 23.0, "600 K": 38.8, "1000 K": 51.1}, "isochoric_heat_capacity_J_per_K_mol_atoms": {"50 K": 3.6, "100 K": 9.6, "200 K": 17.4, "298 K": 20.8, "600 K": 23.8, "1000 K": 24.5}, "isochoric_specific_heat_at_298_K_J_per_g_K": 0.372, "mean_on_site_force_constant_N_per_m": {"In": 193, "Sn": 342, "O": 143}, "rms_displacement_along_one_axis_at_298_K_Å": {"In": 0.071, "Sn": 0.066, "O": 0.085}, "rms_displacement_along_one_axis_at_0_K_Å": {"In": 0.034, "Sn": 0.032, "O": 0.058}, "rms_displacement_by_axis_at_298_K_Å": {"In": {"c": 0.073, "perpendicular to c": 0.07}, "Sn": {"c": 0.068, "perpendicular to c": 0.065}, "O": {"c": 0.087, "perpendicular to c": 0.085}}}, "ground_state": {"method": "r²SCAN", "program": "dft", "energy_above_hull_meV_per_atom": 107, "magnetic_order": "none"}, "notes_on_the_results": {"notes": ["The zone's boundary is listed only where a wave doubles the cell. The softest mode there has 66% of its kinetic energy on In, 22% on Sn and 12% on O. Sn moves furthest.", "It's calculated as a metal, without LO–TO splitting, so if the real crystal has a gap, the top of each band of modes may be too low."]}, "run_times": {"this_property": ["r²SCAN single point (20 atoms, 128 k-points): 35 s on 4 vCPUs (AMD EPYC).", "r²SCAN single point, 95 runs: from 18 s (20 atoms, 128 k-points) to 65 s (40 atoms, 64 k-points) on 16 vCPUs, summing to 60 min.", "phonopy, phonon spectrum and thermal properties from given force constants (20 atoms): 2 s on 4 vCPUs (Intel Xeon).", "phonopy, phonon density of states from given force constants (20 atoms): 1 s on 4 vCPUs (Intel Xeon).", "phonopy, phonon dispersion from given force constants (20 atoms): 1 s on 4 vCPUs (Intel Xeon).", "Together these used 16 vCPU-hours."]}}